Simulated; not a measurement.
{"formula": "TiNiSn", "space_group": "F-43m", "property": "pair of antisites", "of": {"defect": "Sn and Ti on each other's sites", "charge": 0}, "method": {"name": "r²SCAN supercell, relaxed in a fixed cell", "program": "dft", "known_error": "It wasn't checked against measurement; in our tests larger cells changed it by up to 0.52 eV, and may change it by more where the two atoms aren't neighbours or leave their sites."}, "notes": ["Two nearby atoms of unlike elements, from among Ni, Sn and Ti, were exchanged in a supercell of 60 atoms that repeats every 11.0 Å, and all atoms were relaxed in the fixed cell.", "Only the neutral defect was calculated, though in a crystal with a gap a charged one may cost less.", "The values leave out spin–orbit coupling.", "The remaining notes are on the crystal's structure and ground state.", "In an intermetallic compound, boride, carbide or silicide of a transition metal, the gap in r²SCAN can be too wide as well as too narrow."], "caution": "The crystal's structure or ground state is in some doubt; see the notes after the results.", "values": {"energy_to_exchange_two_nearby_atoms_eV": 3.91}, "structure": {"cell": {"a": 5.905}, "sites": [["Ti", "4a", 0, 0, 0], ["Ni", "4c", 0.25, 0.25, 0.25], ["Sn", "4b", 0.5, 0.5, 0.5]], "relaxed_in": "r²SCAN", "starting_structure": "a calculated one from the Materials Project"}, "ground_state": {"method": "r²SCAN", "program": "dft", "energy_above_hull_meV_per_atom": 0, "magnetic_order": "none"}, "notes_on_the_results": {"notes": ["The cheapest pair that stays exchanged is Sn–Ti (2.95 Å), whose exchange takes 3.91 eV.", "The mean distance to the atoms that were nearest to each site goes from 2.56 to 2.43 Å with Ti on Sn's site (4 Ni) and from 2.56 to 2.58 Å with Sn on Ti's site (4 Ni).", "The crystal's gap in r²SCAN is 0.54 eV, and the swap leaves no level deep in it, and no free electrons or holes.", "A learned potential (PET-OMat) gave DFT its first guesses, and found no other low minimum by pushing the atoms around this pair, leaving aside any in which it goes back. Also relaxed: Ni–Sn (2.56 Å), 1.08 eV higher; Ni–Ti (4.90 Å), 3.50 eV higher. Ni–Ti (2.56 Å) doesn't count, since on relaxing one of the two atoms goes back to its own site. But the exchange of Ni–Ti (2.56 Å) then leaves another defect, with an atom of Ni 2.9 Å from the nearest Ni site. That takes only about 2.7 eV, on the relaxation's k-points and with no further check, so the crystal may disorder more easily than its swap suggests.", "The remaining notes are on the crystal's structure and ground state.", "Learned potentials relaxed some other structures of this formula and put them higher, and DFT didn't calculate them, so one may still be lower."]}, "run_times": {"this_property": ["The learned potential PET-OMat, relaxations of a supercell with an antisite pair, 2 runs (60 atoms): 26 s (1 defect position) and 50 s (3 defect positions) on 16 vCPUs (AMD EPYC).", "r²SCAN relaxation in a fixed cell, 6 runs (60 atoms, 2×2×2 k-mesh): from 32 s (4 steps) to 2.3 min (17 steps) on 16 vCPUs (AMD EPYC), summing to 6.5 min.", "r²SCAN single point, 9 runs (60 atoms): from 61 s (2×2×2 k-mesh, spin-polarised) to 2.3 min (45 k-points) on 16 vCPUs (AMD EPYC), summing to 12 min.", "r²SCAN single point, 2 runs (3 atoms): 6 s (160 k-points) and 11 s (900 k-points) on 4 vCPUs (AMD EPYC).", "Together these used 5.3 vCPU-hours.", "Its runs, timed or not, include those on the perfect crystal."]}}